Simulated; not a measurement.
{"formula": "PtSi64", "space_group": "P-43m", "property": "spin–orbit splittings at the band edges", "method": {"name": "r²SCAN with spin–orbit coupling", "program": "dft", "known_error": "In our tests on 11 semiconductors with no atom heavier than tellurium, r²SCAN's split-off energies were typically 5% under the measured ones (in Carrier and Wei, arXiv:cond-mat/0403409), while its gaps are usually too narrow, and its spin splittings have had only one test against measurement (Sakano et al., arXiv:1205.3005)."}, "notes": ["The bands, and so the gap, were made self-consistent with spin–orbit coupling, with no atom moved.", "But for a few atoms, the crystal's cell is nearly 32 copies of a smaller one. The smaller cell's bands and phonon branches are folded into this one's zone, so a gap may be direct, or a state or mode lie at Γ, only by that folding.", "The remaining notes are on the crystal's structure and ground state.", "In an intermetallic compound, boride, carbide or silicide of a transition metal, the gap in r²SCAN can be too wide as well as too narrow."], "caution": "Some of these results are doubtful; see the notes after them.", "structure": {"cell": {"a": 10.911}, "sites": [["Pt", "1a", 0, 0, 0], ["Si", "4e", 0.1305, 0.1305, 0.1305], ["Si", "4e", 0.2537, 0.2537, 0.2537], ["Si", "4e", 0.625, 0.625, 0.625], ["Si", "4e", 0.7499, 0.7499, 0.7499], ["Si", "6f", 0.2517, 0, 0], ["Si", "6g", 0.2501, 0.5, 0.5], ["Si", "12h", 0.2498, 0.5, 0], ["Si", "12i", 0.1254, 0.1254, 0.625], ["Si", "12i", 0.3758, 0.3758, 0.1245]], "relaxed_in": "r²SCAN", "starting_structure": "a calculated one from the Open Quantum Materials Database"}, "values": {"r²SCAN_gap_without_the_coupling_eV": 0.32, "r²SCAN_gap_with_the_coupling_eV": 0.3, "valence_top_at": "M", "conduction_bottom_at": "Γ", "valence_spin_splitting_meV": 0, "valence_spin_splitting_coefficient_α_eV_Å": 0.07, "conduction_spin_splitting_meV": 0, "conduction_spin_splitting_coefficient_α_eV_Å": "under 0.05"}, "ground_state": {"method": "r²SCAN", "program": "dft", "energy_above_hull_meV_per_atom": 43, "magnetic_order": "none"}, "notes_on_the_results": {"notes": ["r²SCAN's gap with the coupling, 0.30 eV, is well under HSE06's with spin–orbit coupling, 0.70, which can make the spin splittings many times too large.", "Without the coupling, neither edge is a threefold level that lies clear of the other bands, so no split-off energy is given.", "Spins at the valence edge: the band's two branches lie within 1 meV of each other. Near M they part by 2αk, with a linear coefficient α of 0.07 eV Å across [0 0 1] and next to nothing along it. The spins turn the opposite way to k as k goes round the point, in Dresselhaus's pattern. Their component along any one axis makes up at most 50% of their squared length, with each direction of k weighted by its splitting squared. The points that are equivalent to it, or nearly, have other axes, and over them all the share is 33%. Rashba's pattern makes up 0% of the spins' squared length, with the same weights.", "Spins at the conduction edge: the band's two branches lie within 1 meV of each other. Near Γ they have no splitting that is linear in k, or one with a coefficient under 0.05 eV Å.", "The remaining notes are on the crystal's structure and ground state.", "The ground state's band edges weren't searched for again with spin–orbit coupling, so its gap with that may be too wide."]}, "run_times": {"this_property": ["r²SCAN+SOC single point with band energies (65 atoms, 3×3×3 k-mesh, with a search for the band edges over many further k-points): 4.9 min on 16 vCPUs (AMD EPYC)."]}}